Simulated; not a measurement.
{"formula": "Fe3Ni", "space_group": "P4/mmm", "property": "orbital make-up of the electronic states", "method": {"name": "r²SCAN, with Löwdin's projections of the states", "program": "our DFT code", "known_error": "In our tests on 61 crystals, our DFT code and VASP agreed within 0.05 eV on a centre and 1 point on a share nine times in ten, but another choice of orbitals often changes a share by 10 to 60% of itself, and typically moves a centre by 0.1 eV, or by 0.3 for an early metal's d and 0.7 for a metal's p."}, "notes": ["Our DFT code projects the states on free atoms' orbitals, made orthogonal by Löwdin's method, and our own script averages over energy, so counts and shares are approximate.", "A shell's centre is the mean energy of the middle 80% of its filled states, over all its element's atoms, and its marks are the means around their 10% and 90% points. Its count includes its share of the bonds, so a formally empty shell has one too.", "Energies are from the Fermi level, and states are counted down to −12 eV. A shell may have gaps between its marks, so its centre is a mean and needn't be a level. Weight in a distant band can pull a mark far out, and the centre too.", "Densities of states are of both spins, and are converged to about 5%, except beside narrow peaks and in dips. Those at the Fermi level are averaged over about 0.1 eV, so beside a steep edge they take in its tail.", "The rest of the states lies in shells that aren't named, such as most elements' outer s, or in no orbital, as between the atoms. Most metals' empty p shells aren't projected on, so their neighbours' counts and shares take in part of that weight.", "The remaining notes are on the crystal's structure and ground state.", "r²SCAN puts the magnetic metals Cr, Fe and Co too low in energy beside many of their compounds, so one that has been made can seem unstable, most of all where that element is among its competing phases.", "r²SCAN can give a metal moments that are too large, or that the real one lacks, and can choose the wrong order."], "values": {"filled_shells": {"Fe 3d": {"electrons_per_atom": 6.7, "centre_eV": -2.91, "lower_mark_eV": -5.0, "upper_mark_eV": -1.1}, "Ni 3d": {"electrons_per_atom": 8.8, "centre_eV": -2.91, "lower_mark_eV": -4.7, "upper_mark_eV": -1.5}}, "states_at_the_fermi_level_per_eV_per_atom": 0.78, "mean_states_per_eV_per_atom_in_ranges_from_the_fermi_level": {"−1.5 to 0 eV": 0.82, "−0.3 to 0 eV": 0.71, "0 to 0.3 eV": 0.91, "0 to 1.5 eV": 0.85}, "shares_at_the_fermi_level_percent": {"Fe 3d": 50, "Ni 3d": 34, "the rest": 16}, "states_at_the_fermi_level_per_eV_per_atom_of_its_element": {"Fe 3d": 0.52, "Ni 3d": 1.06}}, "structure": {"cell": {"a": 2.854, "c": 5.693}, "sites": [["Fe", "1a", 0, 0, 0], ["Fe", "2h", 0.5, 0.5, 0.2494], ["Ni", "1b", 0, 0, 0.5]], "relaxed_in": "r²SCAN", "starting_structure": "a calculated one from the Alexandria database"}, "ground_state": {"method": "r²SCAN", "program": "our DFT code", "energy_above_hull_meV_per_atom": 27, "magnetic_order": "ferromagnetic"}, "notes_on_the_results": {"notes": ["Within 1.5 eV of the Fermi level the density of states, per eV and atom and averaged over about 0.1 eV, is highest (1.55) at −1.30 eV. Within 1.5 eV of the Fermi level it is lowest (0.38) at −0.40 eV."]}, "run_times": {"this_property": ["Our DFT code, r²SCAN single point with density of states (4 atoms, 864 k-points, 6,348-point k-mesh for the density of states, spin-polarised): 63 s on 4 vCPUs (AMD EPYC)."]}}